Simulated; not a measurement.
{"formula": "ErWB4", "space_group": "Pbam", "property": "orbital make-up of the electronic states", "method": {"name": "r²SCAN, with Löwdin's projections of the states", "program": "our DFT code", "known_error": "In our tests on 61 crystals, our DFT code and VASP agreed within 0.05 eV on a centre and 1 point on a share nine times in ten, but another choice of orbitals often changes a share by 10 to 60% of itself, and typically moves a centre by 0.1 eV, or by 0.3 for an early metal's d and 0.7 for a metal's p."}, "notes": ["Our DFT code projects the states on free atoms' orbitals, made orthogonal by Löwdin's method, and our own script averages over energy, so counts and shares are approximate.", "A shell's centre is the mean energy of the middle 80% of its filled states, over all its element's atoms, and its marks are the means around their 10% and 90% points. Its count includes its share of the bonds, so a formally empty shell has one too.", "Energies are from the valence-band top, and states are counted down to −17 eV. A shell may have gaps between its marks, so its centre is a mean and needn't be a level. Weight in a distant band can pull a mark far out, and the centre too.", "The shares of the highest filled and the lowest empty state are means over any states that are degenerate with them. Those within 0.3 eV can differ, since a flatter band nearby can outweigh that state.", "The rest of the states lies in shells that aren't named, such as most elements' outer s, or in no orbital, as between the atoms. Most metals' empty p shells aren't projected on, so their neighbours' counts and shares take in part of that weight.", "The d shell of Er is wide enough to take in part of the neighbours' states, so its weight in the filled states can be too high.", "These states are calculated without spin–orbit coupling, which would split W 5d.", "The remaining notes are on the crystal's structure and ground state.", "Er is calculated as trivalent, with its 4f electrons held in the core, so their moment and levels are left out. Its PAW file is pslibrary's, regenerated with an added f projector that was set by agreement with VASP.", "In an intermetallic compound, boride, carbide or silicide of a transition metal, the gap in r²SCAN can be too wide as well as too narrow.", "The ground state's values with spin–orbit coupling are our DFT code's without it, plus the changes that VASP finds in r²SCAN, since our DFT code can't add it with our PAW files that hold 4f electrons in the core."], "structure": {"cell": {"a": 5.998, "b": 11.586, "c": 3.599}, "sites": [["Er", "4g", 0.1277, 0.1492, 0], ["W", "4g", 0.1306, 0.4158, 0], ["B", "4h", 0.0233, 0.6938, 0.5], ["B", "4h", 0.1142, 0.5477, 0.5], ["B", "4h", 0.1331, 0.9682, 0.5], ["B", "4h", 0.2124, 0.8135, 0.5]], "relaxed_in": "r²SCAN", "starting_structure": "a calculated one from the Materials Project"}, "values": {"filled_shells": {"Er 5d": {"electrons_per_atom": 2.1, "centre_eV": -3.89, "lower_mark_eV": -9.6, "upper_mark_eV": -1.0}, "W 5d": {"electrons_per_atom": 4.8, "centre_eV": -3.37, "lower_mark_eV": -8.2, "upper_mark_eV": -0.6}, "B 2p": {"electrons_per_atom": 2.5, "centre_eV": -4.56, "lower_mark_eV": -9.4, "upper_mark_eV": -1.7}}, "shares_within_0.3_eV_of_the_valence_band_top_percent": {"W 5d": 69, "B 2p": 19, "Er 5d": 6, "the rest": 5}, "shares_within_0.3_eV_of_the_conduction_band_bottom_percent": {"W 5d": 36, "Er 5d": 31, "B 2p": 28, "the rest": 6}, "shares_of_the_highest_filled_state_percent": {"W 5d": 60, "B 2p": 27, "Er 5d": 5, "the rest": 8}, "shares_of_the_lowest_empty_state_percent": {"Er 5d": 37, "W 5d": 33, "B 2p": 25, "the rest": 4}}, "ground_state": {"method": "r²SCAN", "program": "our DFT code", "energy_above_hull_meV_per_atom": 0, "magnetic_order_without_4f_moments": "none"}, "run_times": {"this_property": ["Our DFT code, r²SCAN single point with density of states (24 atoms, 120 k-points, 800-point k-mesh for the density of states): 32 s on 16 vCPUs (AMD EPYC)."]}}